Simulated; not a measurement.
{"series": "Al0.67Sc0.33N with 8 X on cation sites, in a cell of 48 formula units, as a film at -1% strain", "what_changes": "the element X", "about": "These values are gathered from the members' own records, and the series may have further members that aren't given here. A pair of members is compared in the methods that have both. The methods disagree on it if two put it in opposite orders, each by more than any stated margin, and it's otherwise too close to tell if one is within that margin. Signs are counted likewise. A percentage is null where the mean size is within the margin. Agreement between methods doesn't show that they're right.", "quantities": [{"quantity": "the wurtzite phase's gap, in eV", "methods_and_checks": ["DFT, from structures that the learned potential PET-MAD proposed. Each semilocal functional has its own relaxations, and any other method is a single point on those of r²SCAN+rVV10. A film is a bulk cell, strained from its own composition's stress-free wurtzite phase. The gap counts a defect's level. The nearest checks against measurements follow. The HSE06 gap, against AlScN, AlBN, AlYN and ZnMgO films: 12% off on 13 values (mark 10%); the changes are 39% off; 7 of 8 go the right way. This missed our marks."], "members": [{"member": "B", "r²SCAN+rVV10": 2.52, "r²SCAN": 2.5, "PBEsol": 2.21, "LDA": 2.2, "HSE06": 3.38}, {"member": "Y", "r²SCAN+rVV10": 3.19, "r²SCAN": 3.23, "PBEsol": 2.77, "LDA": 2.72, "HSE06": 4.04}, {"member": "La", "r²SCAN+rVV10": 2.51, "r²SCAN": 2.53, "PBEsol": 2.12, "LDA": 2.14, "HSE06": 3.28}, {"member": "Ga", "r²SCAN+rVV10": 3.89, "r²SCAN": 3.92, "PBEsol": 3.43, "LDA": 3.4, "HSE06": 4.78}], "agreement": {"margin": 0.03, "all methods": {"on_each_member's_sign": {"agree": 4, "disagree": 0}, "on_each_pair's_order": {"agree": 5, "disagree": 0, "too_close_to_tell": 1}}, "r²SCAN against r²SCAN+rVV10": {"on_each_member's_sign": {"agree": 4, "disagree": 0}, "on_each_pair's_order": {"agree": 5, "disagree": 0, "too_close_to_tell": 1}, "mean_difference": 0.0175, "mean_absolute_difference_as_percent_of_the_mean_size": 0.9, "mean_absolute_difference_in_changes_between_members_as_percent_of_their_mean_size": 4.0}, "PBEsol against r²SCAN+rVV10": {"on_each_member's_sign": {"agree": 4, "disagree": 0}, "on_each_pair's_order": {"agree": 5, "disagree": 0, "too_close_to_tell": 1}, "mean_difference": -0.395, "mean_absolute_difference_as_percent_of_the_mean_size": 13.0, "mean_absolute_difference_in_changes_between_members_as_percent_of_their_mean_size": 10.0}, "LDA against r²SCAN+rVV10": {"on_each_member's_sign": {"agree": 4, "disagree": 0}, "on_each_pair's_order": {"agree": 5, "disagree": 0, "too_close_to_tell": 1}, "mean_difference": -0.412, "mean_absolute_difference_as_percent_of_the_mean_size": 13.6, "mean_absolute_difference_in_changes_between_members_as_percent_of_their_mean_size": 12.7}, "HSE06 against r²SCAN+rVV10": {"on_each_member's_sign": {"agree": 4, "disagree": 0}, "on_each_pair's_order": {"agree": 5, "disagree": 0, "too_close_to_tell": 1}, "mean_difference": 0.843, "mean_absolute_difference_as_percent_of_the_mean_size": 27.8, "mean_absolute_difference_in_changes_between_members_as_percent_of_their_mean_size": 7.7}}}, {"quantity": "the barrier to uniform reversal by the layered hexagonal structure, in meV per formula unit", "methods_and_checks": ["DFT, from structures that the learned potential PET-MAD proposed. Each semilocal functional has its own relaxations, and any other method is a single point on those of r²SCAN+rVV10. A film is a bulk cell, strained from its own composition's stress-free wurtzite phase. A barrier is its top over the starting state, so it leaves out the larger climb from any lower structure on the way. Barriers have no measured values. The nearest checks against measurements follow, for r²SCAN+rVV10. The steepest slope of a uniform reversal's energy against its polarisation, in stress-free cells, against alloy films' coercive fields: 4.0 times as large on 9 values (mark 50%). This missed our marks. In clamped AlScN it's 6 times. Films switch by nuclei and moving walls. That slope's relative changes, against those of coercive fields: the changes are 39% off; 12 of 14 go the right way. This met our marks."], "members": [{"member": "B", "r²SCAN+rVV10": 262.6, "r²SCAN": 267.2, "PBEsol": 233.6, "LDA": 233.9, "HSE06": 265.3}, {"member": "Y", "r²SCAN+rVV10": 224.8, "r²SCAN": 239.2, "PBEsol": 177.9, "LDA": 167.8, "HSE06": 223.5}, {"member": "La", "r²SCAN+rVV10": 295.1, "r²SCAN": 298.0, "PBEsol": 257.4, "LDA": 257.7, "HSE06": 298.1}, {"member": "Ga", "r²SCAN+rVV10": 334.6, "r²SCAN": 343.7, "PBEsol": 296.9, "LDA": 295.3, "HSE06": 335.2}], "agreement": {"margin": 2.0, "all methods": {"on_each_member's_sign": {"agree": 4, "disagree": 0}, "on_each_pair's_order": {"agree": 6, "disagree": 0}}, "r²SCAN against r²SCAN+rVV10": {"on_each_member's_sign": {"agree": 4, "disagree": 0}, "on_each_pair's_order": {"agree": 6, "disagree": 0}, "mean_difference": 7.75, "mean_absolute_difference_as_percent_of_the_mean_size": 2.8, "mean_absolute_difference_in_changes_between_members_as_percent_of_their_mean_size": 10.8}, "PBEsol against r²SCAN+rVV10": {"on_each_member's_sign": {"agree": 4, "disagree": 0}, "on_each_pair's_order": {"agree": 6, "disagree": 0}, "mean_difference": -37.8, "mean_absolute_difference_as_percent_of_the_mean_size": 13.5, "mean_absolute_difference_in_changes_between_members_as_percent_of_their_mean_size": 14.8}, "LDA against r²SCAN+rVV10": {"on_each_member's_sign": {"agree": 4, "disagree": 0}, "on_each_pair's_order": {"agree": 6, "disagree": 0}, "mean_difference": -40.6, "mean_absolute_difference_as_percent_of_the_mean_size": 14.5, "mean_absolute_difference_in_changes_between_members_as_percent_of_their_mean_size": 24.0}, "HSE06 against r²SCAN+rVV10": {"on_each_member's_sign": {"agree": 4, "disagree": 0}, "on_each_pair's_order": {"agree": 6, "disagree": 0}, "mean_difference": 1.25, "mean_absolute_difference_as_percent_of_the_mean_size": 0.7, "mean_absolute_difference_in_changes_between_members_as_percent_of_their_mean_size": 4.1}}}, {"quantity": "the barrier on the lowest free path found, in meV per formula unit", "methods_and_checks": ["DFT, from structures that the learned potential PET-MAD proposed. Each semilocal functional has its own relaxations, and any other method is a single point on those of r²SCAN+rVV10. A film is a bulk cell, strained from its own composition's stress-free wurtzite phase. A barrier is its top over the starting state, so it leaves out the larger climb from any lower structure on the way. On a free path the rows of atoms needn't reverse in step, so its barrier depends on the cell's size. The main method is r²SCAN+rVV10. The other methods have only the saddle that is highest in the main one. Barriers have no measured values. The nearest checks against measurements follow, for r²SCAN+rVV10. The steepest slope of a uniform reversal's energy against its polarisation, in stress-free cells, against alloy films' coercive fields: 4.0 times as large on 9 values (mark 50%). This missed our marks. In clamped AlScN it's 6 times. Films switch by nuclei and moving walls. That slope's relative changes, against those of coercive fields: the changes are 39% off; 12 of 14 go the right way. This met our marks."], "members": [{"member": "B", "note": "Its own record lists a doubt. In PBEsol and LDA no saddle was found near the free path's top, so it has no value there.", "r²SCAN+rVV10": 48.4, "r²SCAN": 48.2, "HSE06": 50.8}, {"member": "Y", "r²SCAN+rVV10": 51.1, "r²SCAN": 49.6, "PBEsol": 47.4, "LDA": 48.2, "HSE06": 47.9}, {"member": "La", "r²SCAN+rVV10": 36.5, "r²SCAN": 33.4, "PBEsol": 33.1, "LDA": 35.3, "HSE06": 31.7}, {"member": "Ga", "r²SCAN+rVV10": 74.5, "r²SCAN": 69.8, "PBEsol": 71.3, "LDA": 75.1, "HSE06": 67.4}], "agreement": {"margin": 2.0, "all methods": {"on_each_member's_sign": {"agree": 4, "disagree": 0}, "on_each_pair's_order": {"agree": 5, "disagree": 1}}, "r²SCAN against r²SCAN+rVV10": {"on_each_member's_sign": {"agree": 4, "disagree": 0}, "on_each_pair's_order": {"agree": 5, "disagree": 0, "too_close_to_tell": 1}, "mean_difference": -2.38, "mean_absolute_difference_as_percent_of_the_mean_size": 4.5, "mean_absolute_difference_in_changes_between_members_as_percent_of_their_mean_size": 12.9}, "HSE06 against r²SCAN+rVV10": {"on_each_member's_sign": {"agree": 4, "disagree": 0}, "on_each_pair's_order": {"agree": 5, "disagree": 1}, "mean_difference": -3.17, "mean_absolute_difference_as_percent_of_the_mean_size": 8.3, "mean_absolute_difference_in_changes_between_members_as_percent_of_their_mean_size": 25.8}, "PBEsol against r²SCAN+rVV10": {"on_each_member's_sign": {"agree": 3, "disagree": 0}, "on_each_pair's_order": {"agree": 3, "disagree": 0}, "mean_difference": -3.43, "mean_absolute_difference_as_percent_of_the_mean_size": 6.4, "mean_absolute_difference_in_changes_between_members_as_percent_of_their_mean_size": 1.3}, "LDA against r²SCAN+rVV10": {"on_each_member's_sign": {"agree": 3, "disagree": 0}, "on_each_pair's_order": {"agree": 3, "disagree": 0}, "mean_difference": -1.17, "mean_absolute_difference_as_percent_of_the_mean_size": 2.9, "mean_absolute_difference_in_changes_between_members_as_percent_of_their_mean_size": 9.2}}}, {"quantity": "the polarisation that reverses by the layered hexagonal structure, in μC/cm²", "methods_and_checks": ["DFT, from structures that the learned potential PET-MAD proposed. Each semilocal functional has its own relaxations, and any other method is a single point on those of r²SCAN+rVV10. A film is a bulk cell, strained from its own composition's stress-free wurtzite phase. The nearest checks against measurements follow, for r²SCAN+rVV10. The polarisation, against the remanent one of AlScN, AlBN, AlYN, AlGdN, GaScN and ZnMgO films: 7% off on 15 values (mark 10%); the changes are 37% off; 6 of 6 go the right way. This met our marks."], "members": [{"member": "B", "r²SCAN+rVV10": 108.2, "r²SCAN": 108.8, "PBEsol": 105.7, "LDA": 106.3}, {"member": "Y", "r²SCAN+rVV10": 97.2, "r²SCAN": 98.6, "PBEsol": 94.1, "LDA": 92.9}, {"member": "La", "r²SCAN+rVV10": 101.2, "r²SCAN": 101.2, "PBEsol": 99.8, "LDA": 100.9}, {"member": "Ga", "r²SCAN+rVV10": 118.9, "r²SCAN": 119.2, "PBEsol": 118.3, "LDA": 119.4}], "agreement": {"margin": 0.3, "all methods": {"on_each_member's_sign": {"agree": 4, "disagree": 0}, "on_each_pair's_order": {"agree": 6, "disagree": 0}}, "r²SCAN against r²SCAN+rVV10": {"on_each_member's_sign": {"agree": 4, "disagree": 0}, "on_each_pair's_order": {"agree": 6, "disagree": 0}, "mean_difference": 0.575, "mean_absolute_difference_as_percent_of_the_mean_size": 0.5, "mean_absolute_difference_in_changes_between_members_as_percent_of_their_mean_size": 6.2}, "PBEsol against r²SCAN+rVV10": {"on_each_member's_sign": {"agree": 4, "disagree": 0}, "on_each_pair's_order": {"agree": 6, "disagree": 0}, "mean_difference": -1.9, "mean_absolute_difference_as_percent_of_the_mean_size": 1.8, "mean_absolute_difference_in_changes_between_members_as_percent_of_their_mean_size": 11.9}, "LDA against r²SCAN+rVV10": {"on_each_member's_sign": {"agree": 4, "disagree": 0}, "on_each_pair's_order": {"agree": 6, "disagree": 0}, "mean_difference": -1.5, "mean_absolute_difference_as_percent_of_the_mean_size": 1.6, "mean_absolute_difference_in_changes_between_members_as_percent_of_their_mean_size": 22.2}}}]}